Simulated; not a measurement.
{"formula": "SmSnF7", "space_group": "P2_1/c", "property": "elastic stiffness", "method": {"name": "r²SCAN, from the stresses under strains of about 1% with the atoms relaxed, at 0 K", "program": "our DFT code", "known_error": "In our tests of r²SCAN on semiconductors and insulators without moments, the bulk modulus was typically 6% from the measured one (167 crystals), and the shear modulus 4%, mostly too high (57)."}, "notes": ["The constants are the independent ones, in Voigt's notation, with x along a and y in the plane of a and b.", "The first three moduli are a polycrystal's, as Hill's means of Reuss's and Voigt's bounds, and they give the sound speeds and the Debye temperature. The hydrostatic bulk modulus is a single crystal's, in the limit of zero pressure. The minimum conductivity is Cahill's estimate of what vibrations alone would carry in the same solid fully disordered, at high temperature, and isn't the crystal's.", "An elastically stable crystal can still have unstable vibrations.", "With 4f held in the core, any softening from those electrons' order or their response to a strain is left out. In our tests on 19 such crystals of trivalent lanthanides, eight of them elements, the bulk modulus was typically 4% from the measured one.", "The values leave out spin–orbit coupling.", "The remaining notes are on the crystal's structure and ground state.", "Sm is calculated as trivalent, with its 4f electrons held in the core, so their moment and levels are left out. Its PAW file is pslibrary's, regenerated with an added f projector that was set by agreement with VASP.", "Sm's empty 4f level may really lie below the conduction band, and narrow the gap.", "The gap in r²SCAN is usually too narrow, unless a real 4f level lies inside it.", "The ground state's values with spin–orbit coupling are our DFT code's without it, plus the changes that VASP finds in r²SCAN, since our DFT code can't add it with our PAW files that hold 4f electrons in the core."], "caution": "Some of these results are doubtful; see the notes after them.", "values": {"bulk_modulus_GPa": 49.3, "shear_modulus_GPa": 33.2, "young_modulus_GPa": 81.4, "poisson_ratio": 0.22, "elastically_stable": true, "elastic_constants_GPa": {"C11": 95.6, "C12": 23.9, "C13": 40.4, "C22": 62.5, "C23": 38.6, "C33": 96.7, "C44": 61.7, "C55": 47.5, "C66": 38.7, "C15": 22.2, "C25": -17.1, "C35": 1.8, "C46": -22.7}, "density_g_per_cm3": 4.88, "hydrostatic_bulk_modulus_GPa": 47.3, "bulk_modulus_bounds_GPa": [47.3, 51.2], "shear_modulus_bounds_GPa": [26.8, 39.7], "universal_anisotropy_index": 2.5, "bulk_over_shear_modulus": 1.48, "young_moduli_along_x_y_z_GPa": [62.8, 36.8, 64.8], "linear_compressibilities_along_x_y_z_per_TPa": [5.7, 12.5, 2.95], "longitudinal_sound_speed_km_per_s": 4.38, "transverse_sound_speed_km_per_s": 2.61, "mean_sound_speed_km_per_s": 2.89, "debye_temperature_K": 347, "minimum_lattice_thermal_conductivity_W_per_m_K": 0.87}, "structure": {"cell": {"a": 9.046, "b": 5.63, "c": 12.172, "beta": 117.96}, "sites": [["Sm", "4e", 0.1877, 0.2413, 0.265], ["Sn", "4e", 0.2726, 0.7445, 0.0425], ["F", "4e", 0.027, 0.7394, 0.9464], ["F", "4e", 0.035, 0.5935, 0.7316], ["F", "4e", 0.2572, 0.5483, 0.1713], ["F", "4e", 0.2708, 0.0255, 0.1382], ["F", "4e", 0.2814, 0.0487, 0.4563], ["F", "4e", 0.2893, 0.5515, 0.4175], ["F", "4e", 0.4822, 0.231, 0.3611]], "relaxed_in": "r²SCAN", "starting_structure": "a calculated one from the Materials Project"}, "ground_state": {"method": "r²SCAN", "program": "our DFT code", "energy_above_hull_meV_per_atom": 0, "magnetic_order_without_4f_moments": "none"}, "notes_on_the_results": {"notes": ["The crystal is so anisotropic that its polycrystal's shear modulus, and what follows from that, is only a rough guide.", "The remaining notes are on the crystal's structure and ground state.", "Learned potentials relaxed some other structures of this formula and put them higher, and DFT didn't calculate them, so one may still be lower."]}, "run_times": {"this_property": ["Our DFT code, r²SCAN relaxation in a fixed cell for the elastic constants, 8 runs (36 atoms, 36 k-points): from 82 s to 6.4 min (both of those: 5 steps) on 4 vCPUs, summing to 24 min.", "Our DFT code, r²SCAN relaxation in a fixed cell for the elastic constants (36 atoms, 36 k-points, 3 steps): 23 s on 16 vCPUs (AMD EPYC).", "Together these used 1.7 vCPU-hours."]}}